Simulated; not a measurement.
{"formula": "Na3Fe(PO4)2", "space_group": "C2/c", "property": "infrared spectrum", "method": {"name": "r²SCAN+U (U = 2.5 eV on Fe), from the harmonic vibrations at Γ and the Born charges, with those charges from Berry phases, and with the electronic permittivity in HSE06", "program": "dft", "known_error": "In our tests of r²SCAN on 200 measured infrared and Raman lines of 41 crystals, half of the frequencies were within 1.6% and nine in ten within 7%, soft ones worst, but no intensity was compared with a measurement; none of those tests was on a magnet."}, "notes": ["In our tests HSE06's electronic permittivity was 5% below the measured one in MnO, and 7 to 25% below PBEsol+U's in four oxides.", "By symmetry, the optical modes are 19Ag + 20Bg, seen in Raman spectra alone; and 21Au + 21Bu, seen in infrared spectra alone.", "Only a few kinds of bond are examined in naming a mode's motion, so it may also stretch others.", "The lines are at their harmonic, transverse frequencies. Stability away from Γ wasn't calculated. Intensities are areas, averaged over directions and for a mole of the formula as it's written. A relative one has the largest as 100, and is null where symmetry forbids the line. Brackets give the direction of the field that is absorbed. Only the main shares of the kinetic energy are given.", "The remaining notes are on the crystal's structure and ground state.", "In our tests on oxides, the gap in r²SCAN with a U missed measured ones by 0.5 eV on average, and was about as often too wide as too narrow.", "r²SCAN+U can choose the wrong magnetic order, or give one to a crystal that really has none."], "caution": "Some of these results are doubtful; see the notes after them.", "values": {"infrared_active_lines": 42, "strongest_line_cm-1": 1013, "its_intensity_km_per_mol": 1599, "total_intensity_km_per_mol": 10098, "highest_polar_longitudinal_frequency_cm-1": 1180, "lines": [{"frequency_cm-1": 58, "symmetry": "Au (∥ b)", "relative_intensity": 0, "raman_active": false, "kinetic_energy": "O 45%, Fe 25%, P 19%", "motion": "shifts PO₄ groups"}, {"frequency_cm-1": 66, "symmetry": "Bu (⊥ b)", "relative_intensity": 3, "raman_active": false, "kinetic_energy": "O 35%, Na 29%, Fe 20%"}, {"frequency_cm-1": 88, "symmetry": "Bg", "relative_intensity": null, "raman_active": true, "kinetic_energy": "Na 72%, O 25%"}, {"frequency_cm-1": 101, "symmetry": "Bu (⊥ b)", "relative_intensity": 5, "raman_active": false, "kinetic_energy": "Na 57%, O 26%"}, {"frequency_cm-1": 107, "symmetry": "Ag", "relative_intensity": null, "raman_active": true, "kinetic_energy": "O 45%, Na 44%"}, {"frequency_cm-1": 111, "symmetry": "Au (∥ b)", "relative_intensity": 0, "raman_active": false, "kinetic_energy": "O 46%, Fe 26%, P 25%", "motion": "shifts PO₄ groups"}, {"frequency_cm-1": 125, "symmetry": "Ag", "relative_intensity": null, "raman_active": true, "kinetic_energy": "Na 47%, O 36%, P 17%"}, {"frequency_cm-1": 133, "symmetry": "Bg", "relative_intensity": null, "raman_active": true, "kinetic_energy": "O 69%, Na 29%", "motion": "turns PO₄ groups"}, {"frequency_cm-1": 144, "symmetry": "Ag", "relative_intensity": null, "raman_active": true, "kinetic_energy": "Na 55%, O 40%"}, {"frequency_cm-1": 146, "symmetry": "Bg", "relative_intensity": null, "raman_active": true, "kinetic_energy": "Na 70%, O 25%"}, {"frequency_cm-1": 150, "symmetry": "Bu (⊥ b)", "relative_intensity": 2, "raman_active": false, "kinetic_energy": "O 63%, Na 31%", "motion": "turns PO₄ groups"}, {"frequency_cm-1": 152, "symmetry": "Au (∥ b)", "relative_intensity": 0, "raman_active": false, "kinetic_energy": "Na 73%, O 21%"}, {"frequency_cm-1": 155, "symmetry": "Ag", "relative_intensity": null, "raman_active": true, "kinetic_energy": "O 59%, Na 39%"}, {"frequency_cm-1": 160, "symmetry": "Bg", "relative_intensity": null, "raman_active": true, "kinetic_energy": "O 54%, P 23%, Na 22%", "motion": "shifts PO₄ groups"}, {"frequency_cm-1": 161, "symmetry": "Bu (⊥ b)", "relative_intensity": 12, "raman_active": false, "kinetic_energy": "Na 79%, O 18%"}, {"frequency_cm-1": 167, "symmetry": "Au (∥ b)", "relative_intensity": 0, "raman_active": false, "kinetic_energy": "O 67%, Na 26%", "motion": "turns PO₄ groups"}, {"frequency_cm-1": 169, "symmetry": "Au (∥ b)", "relative_intensity": 1, "raman_active": false, "kinetic_energy": "Na 58%, O 39%"}, {"frequency_cm-1": 172, "symmetry": "Bg", "relative_intensity": null, "raman_active": true, "kinetic_energy": "Na 66%, O 28%"}, {"frequency_cm-1": 180, "symmetry": "Bu (⊥ b)", "relative_intensity": 0, "raman_active": false, "kinetic_energy": "Na 52%, O 39%"}, {"frequency_cm-1": 186, "symmetry": "Bg", "relative_intensity": null, "raman_active": true, "kinetic_energy": "Na 53%, O 36%"}, {"frequency_cm-1": 193, "symmetry": "Bu (⊥ b)", "relative_intensity": 2, "raman_active": false, "kinetic_energy": "O 73%, Na 24%", "motion": "turns PO₄ groups"}, {"frequency_cm-1": 193, "symmetry": "Au (∥ b)", "relative_intensity": 5, "raman_active": false, "kinetic_energy": "Na 48%, O 34%, Fe 17%"}, {"frequency_cm-1": 203, "symmetry": "Ag", "relative_intensity": null, "raman_active": true, "kinetic_energy": "O 62%, P 21%, Na 16%", "motion": "shifts PO₄ groups"}, {"frequency_cm-1": 206, "symmetry": "Bu (⊥ b)", "relative_intensity": 14, "raman_active": false, "kinetic_energy": "Na 57%, O 22%, Fe 16%"}, {"frequency_cm-1": 212, "symmetry": "Ag", "relative_intensity": null, "raman_active": true, "kinetic_energy": "O 49%, Na 49%"}, {"frequency_cm-1": 215, "symmetry": "Au (∥ b)", "relative_intensity": 0, "raman_active": false, "kinetic_energy": "O 65%, Na 24%", "motion": "turns PO₄ groups"}, {"frequency_cm-1": 218, "symmetry": "Bg", "relative_intensity": null, "raman_active": true, "kinetic_energy": "Na 70%, O 22%"}, {"frequency_cm-1": 222, "symmetry": "Bg", "relative_intensity": null, "raman_active": true, "kinetic_energy": "O 81%", "motion": "turns PO₄ groups"}, {"frequency_cm-1": 226, "symmetry": "Ag", "relative_intensity": null, "raman_active": true, "kinetic_energy": "Na 59%, O 32%"}, {"frequency_cm-1": 232, "symmetry": "Au (∥ b)", "relative_intensity": 1, "raman_active": false, "kinetic_energy": "Na 51%, O 41%"}, {"frequency_cm-1": 236, "symmetry": "Bg", "relative_intensity": null, "raman_active": true, "kinetic_energy": "Na 51%, O 40%"}, {"frequency_cm-1": 239, "symmetry": "Bu (⊥ b)", "relative_intensity": 1, "raman_active": false, "kinetic_energy": "Na 53%, Fe 37%"}, {"frequency_cm-1": 248, "symmetry": "Au (∥ b)", "relative_intensity": 5, "raman_active": false, "kinetic_energy": "Na 45%, Fe 41%"}, {"frequency_cm-1": 248, "symmetry": "Bu (⊥ b)", "relative_intensity": 4, "raman_active": false, "kinetic_energy": "O 56%, Na 32%"}, {"frequency_cm-1": 249, "symmetry": "Ag", "relative_intensity": null, "raman_active": true, "kinetic_energy": "O 60%, Na 34%"}, {"frequency_cm-1": 262, "symmetry": "Ag", "relative_intensity": null, "raman_active": true, "kinetic_energy": "Na 50%, O 46%"}, {"frequency_cm-1": 262, "symmetry": "Bg", "relative_intensity": null, "raman_active": true, "kinetic_energy": "O 52%, Na 41%"}, {"frequency_cm-1": 265, "symmetry": "Bu (⊥ b)", "relative_intensity": 15, "raman_active": false, "kinetic_energy": "O 37%, Fe 32%, Na 28%"}, {"frequency_cm-1": 267, "symmetry": "Au (∥ b)", "relative_intensity": 44, "raman_active": false, "kinetic_energy": "O 41%, Na 30%, Fe 24%"}, {"frequency_cm-1": 271, "symmetry": "Bu (⊥ b)", "relative_intensity": 28, "raman_active": false, "kinetic_energy": "Fe 57%, O 30%"}, {"frequency_cm-1": 275, "symmetry": "Au (∥ b)", "relative_intensity": 4, "raman_active": false, "kinetic_energy": "Fe 56%, O 35%"}, {"frequency_cm-1": 332, "symmetry": "Ag", "relative_intensity": null, "raman_active": true, "kinetic_energy": "O 75%, P 20%"}, {"frequency_cm-1": 337, "symmetry": "Bg", "relative_intensity": null, "raman_active": true, "kinetic_energy": "O 73%, P 18%"}, {"frequency_cm-1": 337, "symmetry": "Bu (⊥ b)", "relative_intensity": 16, "raman_active": false, "kinetic_energy": "Fe 56%, O 35%", "motion": "stretches Fe–O"}, {"frequency_cm-1": 366, "symmetry": "Au (∥ b)", "relative_intensity": 3, "raman_active": false, "kinetic_energy": "Fe 52%, O 33%"}, {"frequency_cm-1": 400, "symmetry": "Au (∥ b)", "relative_intensity": 0, "raman_active": false, "kinetic_energy": "O 94%", "motion": "bends PO₄ groups"}, {"frequency_cm-1": 405, "symmetry": "Bu (⊥ b)", "relative_intensity": 2, "raman_active": false, "kinetic_energy": "O 96%", "motion": "bends PO₄ groups"}, {"frequency_cm-1": 432, "symmetry": "Ag", "relative_intensity": null, "raman_active": true, "kinetic_energy": "O 99%", "motion": "bends PO₄ groups"}, {"frequency_cm-1": 435, "symmetry": "Bg", "relative_intensity": null, "raman_active": true, "kinetic_energy": "O 98%", "motion": "bends PO₄ groups"}, {"frequency_cm-1": 452, "symmetry": "Ag", "relative_intensity": null, "raman_active": true, "kinetic_energy": "O 99%", "motion": "bends PO₄ groups"}, {"frequency_cm-1": 454, "symmetry": "Bg", "relative_intensity": null, "raman_active": true, "kinetic_energy": "O 99%", "motion": "bends PO₄ groups"}, {"frequency_cm-1": 455, "symmetry": "Au (∥ b)", "relative_intensity": 0, "raman_active": false, "kinetic_energy": "O 97%", "motion": "bends PO₄ groups"}, {"frequency_cm-1": 457, "symmetry": "Bu (⊥ b)", "relative_intensity": 5, "raman_active": false, "kinetic_energy": "O 97%", "motion": "bends PO₄ groups"}, {"frequency_cm-1": 543, "symmetry": "Bu (⊥ b)", "relative_intensity": 6, "raman_active": false, "kinetic_energy": "O 71%, P 28%", "motion": "bends PO₄ groups"}, {"frequency_cm-1": 549, "symmetry": "Au (∥ b)", "relative_intensity": 9, "raman_active": false, "kinetic_energy": "O 69%, P 29%", "motion": "bends PO₄ groups"}, {"frequency_cm-1": 555, "symmetry": "Bg", "relative_intensity": null, "raman_active": true, "kinetic_energy": "O 69%, P 30%", "motion": "bends PO₄ groups"}, {"frequency_cm-1": 556, "symmetry": "Ag", "relative_intensity": null, "raman_active": true, "kinetic_energy": "O 71%, P 29%", "motion": "bends PO₄ groups"}, {"frequency_cm-1": 560, "symmetry": "Bu (⊥ b)", "relative_intensity": 6, "raman_active": false, "kinetic_energy": "O 67%, P 30%", "motion": "bends PO₄ groups"}, {"frequency_cm-1": 565, "symmetry": "Bg", "relative_intensity": null, "raman_active": true, "kinetic_energy": "O 76%, P 24%", "motion": "bends PO₄ groups"}, {"frequency_cm-1": 570, "symmetry": "Ag", "relative_intensity": null, "raman_active": true, "kinetic_energy": "O 75%, P 24%", "motion": "bends PO₄ groups"}, {"frequency_cm-1": 571, "symmetry": "Au (∥ b)", "relative_intensity": 5, "raman_active": false, "kinetic_energy": "O 71%, P 26%", "motion": "bends PO₄ groups"}, {"frequency_cm-1": 593, "symmetry": "Ag", "relative_intensity": null, "raman_active": true, "kinetic_energy": "O 77%, P 23%", "motion": "bends PO₄ groups"}, {"frequency_cm-1": 599, "symmetry": "Bg", "relative_intensity": null, "raman_active": true, "kinetic_energy": "O 77%, P 22%", "motion": "bends PO₄ groups"}, {"frequency_cm-1": 607, "symmetry": "Bu (⊥ b)", "relative_intensity": 11, "raman_active": false, "kinetic_energy": "O 66%, P 30%", "motion": "bends PO₄ groups"}, {"frequency_cm-1": 620, "symmetry": "Au (∥ b)", "relative_intensity": 2, "raman_active": false, "kinetic_energy": "O 73%, P 22%", "motion": "bends PO₄ groups"}, {"frequency_cm-1": 937, "symmetry": "Bu (⊥ b)", "relative_intensity": 94, "raman_active": false, "kinetic_energy": "O 64%, P 36%", "motion": "stretches P–O antisymmetrically"}, {"frequency_cm-1": 938, "symmetry": "Au (∥ b)", "relative_intensity": 25, "raman_active": false, "kinetic_energy": "O 65%, P 34%", "motion": "stretches P–O antisymmetrically"}, {"frequency_cm-1": 938, "symmetry": "Bg", "relative_intensity": null, "raman_active": true, "kinetic_energy": "O 61%, P 39%", "motion": "stretches P–O antisymmetrically"}, {"frequency_cm-1": 939, "symmetry": "Ag", "relative_intensity": null, "raman_active": true, "kinetic_energy": "O 61%, P 39%", "motion": "stretches P–O antisymmetrically"}, {"frequency_cm-1": 953, "symmetry": "Bu (⊥ b)", "relative_intensity": 67, "raman_active": false, "kinetic_energy": "O 81%, P 18%", "motion": "stretches P–O"}, {"frequency_cm-1": 955, "symmetry": "Au (∥ b)", "relative_intensity": 18, "raman_active": false, "kinetic_energy": "O 78%, P 22%", "motion": "stretches P–O"}, {"frequency_cm-1": 960, "symmetry": "Bg", "relative_intensity": null, "raman_active": true, "kinetic_energy": "O 78%, P 22%", "motion": "stretches P–O"}, {"frequency_cm-1": 960, "symmetry": "Ag", "relative_intensity": null, "raman_active": true, "kinetic_energy": "O 78%, P 22%", "motion": "stretches P–O"}, {"frequency_cm-1": 999, "symmetry": "Bu (⊥ b)", "relative_intensity": 38, "raman_active": false, "kinetic_energy": "O 69%, P 30%", "motion": "stretches P–O antisymmetrically"}, {"frequency_cm-1": 1000, "symmetry": "Ag", "relative_intensity": null, "raman_active": true, "kinetic_energy": "O 78%, P 22%", "motion": "stretches P–O"}, {"frequency_cm-1": 1000, "symmetry": "Bg", "relative_intensity": null, "raman_active": true, "kinetic_energy": "O 78%, P 22%", "motion": "stretches P–O"}, {"frequency_cm-1": 1013, "symmetry": "Au (∥ b)", "relative_intensity": 100, "raman_active": false, "kinetic_energy": "O 73%, P 26%", "motion": "stretches P–O"}, {"frequency_cm-1": 1100, "symmetry": "Bu (⊥ b)", "relative_intensity": 74, "raman_active": false, "kinetic_energy": "O 61%, P 38%", "motion": "stretches P–O antisymmetrically"}, {"frequency_cm-1": 1156, "symmetry": "Ag", "relative_intensity": null, "raman_active": true, "kinetic_energy": "O 58%, P 42%", "motion": "stretches P–O antisymmetrically"}, {"frequency_cm-1": 1158, "symmetry": "Au (∥ b)", "relative_intensity": 3, "raman_active": false, "kinetic_energy": "O 57%, P 42%", "motion": "stretches P–O antisymmetrically"}, {"frequency_cm-1": 1175, "symmetry": "Bg", "relative_intensity": null, "raman_active": true, "kinetic_energy": "O 59%, P 41%", "motion": "stretches P–O antisymmetrically"}]}, "structure": {"cell": {"a": 9.087, "b": 5.032, "c": 13.806, "beta": 91.54}, "sites": [["Na", "4e", 0, 0.0514, 0.25], ["Na", "8f", 0.1694, 0.4554, 0.633], ["Fe", "4a", 0, 0, 0], ["P", "8f", 0.1692, 0.4782, 0.8865], ["O", "8f", 0.0759, 0.2185, 0.8839], ["O", "8f", 0.1105, 0.3298, 0.4634], ["O", "8f", 0.1669, 0.3851, 0.2888], ["O", "8f", 0.1698, 0.1029, 0.0858]], "relaxed_in": "r²SCAN+U (U = 2.5 eV on Fe)", "starting_structure": "a calculated one from the Materials Project"}, "ground_state": {"method": "r²SCAN+U", "program": "dft", "energy_above_hull_meV_per_atom": 0, "magnetic_order": "antiferromagnetic"}, "notes_on_the_results": {"notes": ["The second strongest line, at 937 cm⁻¹, is 94% as strong as the strongest, so a small error could make them change places.", "The Born charges, as means over directions and each element's atoms, are 1.11 for Na, 3.80 for Fe, 3.77 for P and −1.84 for O. A line's dipole needn't follow from the mean Born charges, since their principal values run from 2.90 to 4.45 for Fe and from −3.38 to −1.09 for O."]}, "run_times": {"this_property": ["r²SCAN+U finite-difference Γ-point phonons with their ground state (56 atoms, 24 k-points, spin-polarised): 15 min on 16 vCPUs (AMD EPYC).", "r²SCAN+U single point with Berry-phase polarisation, 43 runs (56 atoms, 72 k-points, spin-polarised): 26 s to 2.2 min each on 16 vCPUs, summing to 71 min.", "HSE06 single point (56 atoms, 8 k-points, spin-polarised): 96 s on 16 vCPUs (AMD EPYC).", "HSE06 DFPT permittivity and Born charges with their ground state (56 atoms, 8 k-points, further k-points of its own for the field's response, spin-polarised): 8.8 min on 32 vCPUs (AMD EPYC).", "Together these used 28 vCPU-hours."]}}